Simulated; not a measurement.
{"formula": "ZnAs", "space_group": "Cm", "property": "electric field gradients and quadrupole couplings", "method": {"name": "r²SCAN", "program": "dft", "known_error": "In our tests on 74 crystals, 83 quadrupole couplings of various elements lay typically 10% from the measured ones, and within 25% four times in five, though small ones can be far off."}, "notes": ["The gradients are for atoms at rest. Vzz is the tensor's principal value of largest size. A coupling is the size of eQVzz/h, for the isotope's tabulated quadrupole moment Q (Stone, IAEA, INDC(NDS)-0833, 2021). A site's number counts its element's sites in the structure's order."], "caution": "Some of these results are doubtful; see the notes after them.", "structure": {"cell": {"a": 7.262, "b": 4.221, "c": 5.905, "beta": 114.36}, "sites": [["Zn", "2a", 0, 0, 0], ["Zn", "2a", 0.0356, 0, 0.5199], ["As", "2a", 0.3294, 0, 0.9617], ["As", "2a", 0.344, 0, 0.4048]], "relaxed_in": "r²SCAN", "starting_structure": "a calculated one from the Alexandria database"}, "values": {"sites": {"Zn1": {"Vzz_1e21_V_per_m2": 7.82, "asymmetry": 0.6, "isotope": "67Zn", "quadrupole_coupling_size_MHz": 23.1, "highest_NQR_line_MHz": 6.52}, "Zn2": {"Vzz_1e21_V_per_m2": 4.84, "asymmetry": 0.87, "isotope": "67Zn", "quadrupole_coupling_size_MHz": 14.3, "highest_NQR_line_MHz": 3.86}, "As1": {"Vzz_1e21_V_per_m2": 23.6, "asymmetry": 0.24, "Vzz_axis": "along c (towards a neighbouring As)", "isotope": "75As", "quadrupole_coupling_size_MHz": 178, "highest_NQR_line_MHz": 89.7}, "As2": {"Vzz_1e21_V_per_m2": 27.7, "asymmetry": 0.26, "Vzz_axis": "towards a neighbouring As", "isotope": "75As", "quadrupole_coupling_size_MHz": 208, "highest_NQR_line_MHz": 105}}}, "ground_state": {"method": "r²SCAN", "program": "dft", "energy_above_hull_meV_per_atom": 70, "magnetic_order": "none"}, "notes_on_the_results": {"notes": ["By Löwdin's projections, As1's p orbital along the axis of Vzz holds 1.07 electrons, and the two across it 1.55 each on average; As2's p orbital along the axis of Vzz holds 1.00 electrons, and the two across it 1.57 each on average. These counts move charge from anions to cations, so they compare only between sites with like neighbours, and to about 0.03 electron. In our tests such counts followed large changes of a gradient, but not always those of about 10%.", "At Zn1 and Zn2, a coarser mesh of k-points may change the gradient by up to a quarter, or by 0.04 × 10²¹ V/m² where it is small.", "Where the asymmetry is near 1, Vzz's sign and axis say little.", "The remaining notes are on the crystal's structure and ground state.", "The crystal's relaxation began in space group P1 with 4 atoms in the primitive cell, and ended within 0.03 Å of the higher symmetry of space group Cm.", "Another structure of this formula, a measured one (COD 4340532) in space group Pbca, lies 46 meV per atom below the crystal."]}, "run_times": {"this_property": ["r²SCAN single point with electric field gradients, 2 runs (4 atoms): 56 s (5,040 k-points) and 3.9 min (13,440 k-points) on 16 vCPUs.", "r²SCAN single point (4 atoms, 2,720 k-points): 37 s on 16 vCPUs (Intel Xeon).", "Together these used 86 vCPU-minutes."]}}